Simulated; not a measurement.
{"formula": "Sc3Zr3NiTe2", "space_group": "P-62m", "property": "relaxed structure and formation energy", "method": {"name": "r²SCAN", "program": "dft", "known_error": "On compounds other than oxides and halides in our tests, it missed measured formation enthalpies by 0.06 eV per atom and volumes by 1.6% on average. Its competing phases and elements may have used any of our builds. Put on one zero, their energies agreed within 0.13 meV per atom in nine of ten, but about one magnetic run in fifty ended in another state."}, "notes": ["A learned potential took the relaxation's first steps, and DFT finished it. No distortion of lower symmetry was looked for, except any that an order of spins or orbitals brings, so the crystal may be unstable against one.", "The values with spin–orbit coupling rest on a further run, with no atom moved and the spins started along c. All the others leave it out.", "The hull is built from a list of measured and predicted phases of these elements, in the same method. Most of those were relaxed by a learned potential and then loosely by DFT, which in a few left the potential's cell as it was.", "In our tests the cohesive energies of 22 transition metals missed by 0.4 eV per atom on average, and a compound carries its elements' errors in proportion.", "The states at the Fermi level are averaged over about 0.1 eV."], "caution": "Some of these results are doubtful; see the notes after them.", "structure": {"cell": {"a": 7.77, "c": 3.631}, "sites": [["Sc", "3f", 0.2384, 0, 0], ["Zr", "3g", 0.5966, 0, 0.5], ["Ni", "1b", 0, 0, 0.5], ["Te", "2c", "1/3", "2/3", 0]], "relaxed_in": "r²SCAN", "before_relaxation": {"source": "a calculated one from the Open Quantum Materials Database", "space_group": "P-62m", "cell": {"a": 7.788, "c": 3.632}, "sites": [["Sc", "3f", 0.239, 0, 0], ["Zr", "3g", 0.5953, 0, 0.5], ["Ni", "1b", 0, 0, 0.5], ["Te", "2c", "1/3", "2/3", 0]]}}, "values": {"formation_energy_eV_per_atom": -0.664, "energy_above_hull_meV_per_atom": 52, "cohesive_energy_eV_per_atom": 4.93, "band_gap_eV": 0.0, "states_at_fermi_level_per_eV_per_atom": 0.71, "unenhanced_sommerfeld_coefficient_mJ_per_K2_per_mol_of_atoms": 1.68, "density_g_per_cm3": 6.32, "volume_Å3_per_atom": 21.1, "magnetic_order": "antiferromagnetic", "kind_of_order_is_decided_in_this_method": false, "net_moment_μB_per_formula_unit": 0.0, "formation_energy_with_spin_orbit_eV_per_atom": -0.66, "band_gap_with_spin_orbit_eV": 0.0, "states_at_fermi_level_with_spin_orbit_per_eV_per_atom": 0.71, "dimensions_of_bonding": 3, "is_polar": false, "nearest_neighbours_Å": {"Sc–Ni": 2.59, "Zr–Te": 2.98}, "neighbours": {"Sc": "2 Ni at 2.59 Å (89° apart), 2 Te at 3.03 Å, 4 Sc (2 at 3.21 and 2 at 3.63 Å) and 6 Zr (4 at 3.28 and 2 at 3.32 Å)", "Zr": "4 Te at 2.98 Å, 1 Ni at 3.13 Å, 6 Sc (4 at 3.28 and 2 at 3.32 Å) and 2 Zr at 3.63 Å", "Ni": "6 Sc at 2.59 Å and 3 Zr at 3.13 Å", "Te": "6 Zr at 2.98 Å and 3 Sc at 3.03 Å"}, "shortest_distances_of_other_pairs_Å": {"Ni–Ni": 3.63}, "lowest_mixture_of_other_formulas": [{"formula": "ScTe", "space_group": "P6_3/mmc", "share_of_atoms": 0.444, "formation_energy_eV_per_atom": -1.342, "structure_is_from": "the Materials Project"}, {"formula": "ScZr8", "space_group": "P6/mmm", "share_of_atoms": 0.25, "formation_energy_eV_per_atom": -0.02, "structure_is_by_analogy": true}, {"formula": "ScZrNi", "space_group": "Pnma", "share_of_atoms": 0.25, "formation_energy_eV_per_atom": -0.357, "structure_is_by_analogy": true}, {"formula": "ZrNi", "space_group": "Cmcm", "share_of_atoms": 0.056, "formation_energy_eV_per_atom": -0.456, "structure_is_from": "the Materials Project"}], "energy_above_that_mixture_meV_per_atom": 52}, "notes_on_the_results": {"notes": ["Through its 4 Te, Zr shares edges with 6 Zr, and corners with 8 Zr (Zr–Te–Zr 133°). That count leaves out Sc and Ni.", "The formation energy is relative to hcp Sc (ferromagnetic in r²SCAN, unlike the real metal; the moments lower that metal by about 40 meV per Sc atom), ω-Zr (lower in r²SCAN than its usual form), ferromagnetic fcc Ni and trigonal Te.", "Another structure of this formula, one from OQMD in space group P-62m too but with its atoms arranged differently, lies 42 meV per atom below the crystal. That structure has a formation energy of −0.706 eV per atom and 21.6 Å³ per atom, and is listed with 9 atoms in its primitive cell. On its own mesh of k-points, that structure's gap is zero in r²SCAN.", "The magnetic order is undecided, since the lowest states are too close to rank with confidence. Only some starts reach its moments, and DFT often gives such a metal moments that the real one lacks, so this one's may not be real."]}, "run_times": {"relaxation_and_ground_state": ["The learned potential PET-OMat, first guess at the structure, which DFT may not use (9 atoms): 7 s on 4 vCPUs (Intel Xeon).", "r²SCAN single point, 13 runs: from 13 s (9 atoms, 250 k-points, light settings) to 74 s (18 atoms, 5×5×5 k-mesh, spin-polarised, light settings) on 4 vCPUs, summing to 6.6 min.", "r²SCAN single point, 7 runs (spin-polarised): from 20 s (9 atoms, 250 k-points, light settings) to 62 s (18 atoms, 512 k-points) on 16 vCPUs, summing to 3.8 min.", "r²SCAN relaxation, 3 runs (spin-polarised): from 14 s (9 atoms, 250 k-points, 5 steps) to 2.3 min (18 atoms, 512 k-points, 4 steps) on 16 vCPUs (AMD EPYC), summing to 2.8 min.", "r²SCAN single point with band energies (18 atoms, 512 k-points, bands at 115 k-points, spin-polarised): 2.2 min on 16 vCPUs (AMD EPYC).", "r²SCAN single point with density of states (18 atoms, 4×4×4 k-mesh, 8×8×8 k-mesh for the density of states, spin-polarised): 50 s on 16 vCPUs (AMD EPYC).", "r²SCAN+SOC single point with density of states (18 atoms, 4×4×4 k-mesh, 8×8×8 k-mesh for the density of states): 1.8 min on 16 vCPUs (AMD EPYC).", "Together these used 3.5 vCPU-hours."]}}